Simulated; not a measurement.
{"formula": "NaPaSe2S", "space_group": "Cmcm", "property": "band gap", "method": {"name": "HSE06, without phonons or spin–orbit coupling, but for the values that name the coupling", "program": "dft", "known_error": "In our three tests on gaps that end in an empty f level, HSE06 without spin–orbit coupling lay 0 to 1.1 eV above the measured optical gap."}, "notes": ["HSE06's band edges were sought on its k-mesh, at points where the ground state's bands lie at or near their edges, and where its own levels pointed to a narrower gap. So a place that symmetry doesn't fix is usually taken from those bands, and is only rough.", "The change that spin–orbit coupling makes to the gap is from HSE06 made self-consistent with it.", "Coordinates of k are in the reciprocal axes of the conventional cell.", "The remaining notes are on the crystal's structure and ground state.", "Few compounds of Pa have been made, so a missing competing phase is likelier than usual."], "values": {"band_gap_eV": 2.21, "gap_type": "indirect", "valence_top_at": "near k = (0, 1, 0.38)", "conduction_bottom_at": "zone-boundary point k = (0.5, 0.5, 0)", "least_direct_gap_eV": 2.31, "least_direct_gap_at": "near k = (0.46, 0, 0.25)", "band_gap_with_spin_orbit_eV": 2.05, "least_direct_gap_with_spin_orbit_eV": 2.12}, "structure": {"cell": {"a": 4.116, "b": 12.797, "c": 9.913}, "sites": [["Na", "4c", 0, 0.2734, 0.25], ["Pa", "4a", 0, 0, 0], ["Se", "8f", 0, 0.3647, 0.5652], ["S", "4c", 0, 0.9291, 0.25]], "relaxed_in": "r²SCAN+rVV10", "starting_structure": "a calculated one from the Alexandria database"}, "ground_state": {"method": "r²SCAN+rVV10", "program": "dft", "energy_above_hull_meV_per_atom": 42, "band_gap_eV": 1.5, "band_gap_with_spin_orbit_eV": 1.31, "magnetic_order": "none"}, "run_times": {"this_property": ["HSE06 single point with band energies, 2 runs (10 atoms): 58 s (20 k-points, bands at 3 k-points) and 3.9 min (81 k-points, bands at 8 k-points) on 16 vCPUs (Intel Xeon).", "HSE06+SOC single point with band energies (10 atoms, 20 k-points, bands at 3 k-points): 5.5 min on 16 vCPUs (Intel Xeon).", "Together these used 2.8 vCPU-hours."]}}